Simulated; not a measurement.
{"formula": "Na6O(PO4)Cl", "space_group": "F-43m", "property": "relaxed structure and formation energy", "method": {"name": "r²SCAN", "program": "dft", "known_error": "On oxides and halides in our tests, it missed measured formation enthalpies by 0.07 eV per atom and volumes by 1% on average. Its competing phases and elements may have used any of our builds. Put on one zero, their energies agreed within 0.13 meV per atom in nine of ten, but about one magnetic run in fifty ended in another state."}, "notes": ["A learned potential took the relaxation's first steps, and DFT finished it. No distortion of lower symmetry was looked for, except any that an order of spins or orbitals brings, so the crystal may be unstable against one.", "The hull is built from a list of measured and predicted phases of these elements, in the same method. Most of those were relaxed by a learned potential and then loosely by DFT, which in a few left the potential's cell as it was.", "A label such as O1 counts that element's sites, in the structure's order.", "The formation energy is relative to bcc Na, black P (measured enthalpies usually start from red P or else from white P, which lies higher), O₂ molecules and Cl₂ molecules.", "Our list of phases has no other structure of this formula, so none was compared.", "The gap in r²SCAN is typically 20 to 30% too narrow, by our tests."], "values": {"formation_energy_eV_per_atom": -2.067, "energy_above_hull_meV_per_atom": 28, "cohesive_energy_eV_per_atom": 4.02, "band_gap_eV": 3.06, "gap_is_direct": false, "least_direct_gap_eV": 3.1, "density_g_per_cm3": 2.32, "volume_Å3_per_atom": 15.66, "magnetic_order": "none", "dimensions_of_bonding": 3, "is_polar": false, "nearest_neighbours_Å": {"P–O": 1.55, "Na–O": 2.21, "Na–Cl": 3.3}, "neighbours": {"Na": "3 O (1 at 2.21 and 2 at 2.28 Å), 4 Na at 3.12 Å and 2 Cl at 3.30 Å [distorted NaO₃Cl₂ trigonal bipyramid]", "P": "4 O at 1.55 Å", "O1": "6 Na at 2.21 Å", "O2": "1 P at 1.55 Å and 3 Na at 2.28 Å", "Cl": "12 Na at 3.30 Å"}, "shortest_distances_of_other_pairs_Å": {"Na–P": 3.3}, "lowest_mixture_of_other_formulas": [{"formula": "Na3PO4", "space_group": "P-42_1c", "share_of_atoms": 0.615, "formation_energy_eV_per_atom": -2.371, "structure_is_from": "the Materials Project"}, {"formula": "Na2O", "space_group": "Fm-3m", "share_of_atoms": 0.231, "formation_energy_eV_per_atom": -1.356, "structure_is_from": "the Materials Project"}, {"formula": "NaCl", "space_group": "Fm-3m", "share_of_atoms": 0.154, "formation_energy_eV_per_atom": -2.098, "structure_is_from": "the Materials Project"}], "energy_above_that_mixture_meV_per_atom": 28}, "structure": {"cell": {"a": 9.339}, "sites": [["Na", "24f", 0.2361, 0, 0], ["P", "4c", 0.25, 0.25, 0.25], ["O", "4a", 0, 0, 0], ["O", "16e", 0.3459, 0.3459, 0.3459], ["Cl", "4d", 0.75, 0.75, 0.75]], "relaxed_in": "r²SCAN", "before_relaxation": {"source": "a calculated one, made by putting other elements into a structure from the Materials Project or the Crystallography Open Database and relaxing it with the learned potential PET-OMat", "space_group": "F-43m", "cell": {"a": 9.469}, "sites": [["Na", "24f", 0.2361, 0, 0], ["P", "4c", 0.25, 0.25, 0.25], ["O", "4a", 0, 0, 0], ["O", "16e", 0.3455, 0.3455, 0.3455], ["Cl", "4d", 0.75, 0.75, 0.75]]}}, "notes_on_the_results": {"notes": ["Through its 3 O and 2 Cl, Na shares edges with 8 Na, and corners with 15 Na (Na–O/Cl–Na 90 to 180°) and 2 P. Through its 4 O, P shares corners with 12 Na.", "No moments survive from a start with parallel spins.", "The band gap is indirect, from W to Γ. The least direct gap lies at Γ."]}, "run_times": {"relaxation_and_ground_state": ["The learned potential PET-MAD, first guess at the structure, which DFT may not use (13 atoms): 10 s on 4 vCPUs (AMD EPYC).", "r²SCAN single point (13 atoms, 4×4×4 k-mesh, spin-polarised): 11 s on 4 vCPUs (Intel Xeon).", "r²SCAN relaxation, 2 runs (13 atoms): 12 s (4×4×4 k-mesh, 5 steps) and 13 s (6×6×6 k-mesh, 2 steps) on 4 vCPUs (Intel Xeon).", "r²SCAN single point with band energies, 2 runs (13 atoms, 4×4×4 k-mesh): 17 s (bands at 33 k-points) and 26 s (bands at 15 k-points) on 4 vCPUs (Intel Xeon).", "Together these used 5.9 vCPU-minutes."]}}